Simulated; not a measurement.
{"formula": "BaMgGe", "space_group": "P4/nmm", "property": "Raman spectrum", "method": {"name": "harmonic modes at Γ, from force constants by perturbation theory in r²SCAN", "program": "The DFT code, with our own scripts for the modes and their symmetries", "known_error": "In our tests on 8 metals, half of 23 measured Raman lines were met within 2.1%, but three were 13 to 15% off."}, "notes": ["Only a few kinds of bond are examined in naming a mode's motion, so it may also stretch others.", "The lines' areas aren't calculated.", "The k-points can move a metal's low modes far: in our tests a denser mesh raised one by half in one metal, and made a large imaginary one real in another."], "caution": "Some of these results are doubtful; see the notes after them.", "values": {"lines_allowed_by_symmetry": 6, "strongest_line_cm-1": null, "strongest_line_percent_of_area": null, "strongest_line_efficiency_1e-9_per_cm_per_sr": null, "total_efficiency_1e-9_per_cm_per_sr": null, "lines": [{"frequency_cm-1": 74, "symmetry": "Eg", "kinetic_energy_and_motion": "Ba 93%"}, {"frequency_cm-1": 85, "symmetry": "A1g", "kinetic_energy_and_motion": "Ba 97%"}, {"frequency_cm-1": 113, "symmetry": "Eg", "kinetic_energy_and_motion": "Ge 91%"}, {"frequency_cm-1": 141, "symmetry": "A1g", "kinetic_energy_and_motion": "Ge 97%"}, {"frequency_cm-1": 217, "symmetry": "B1g", "kinetic_energy_and_motion": "Mg 100%; stretches Mg–Ge"}, {"frequency_cm-1": 239, "symmetry": "Eg", "kinetic_energy_and_motion": "Mg 96%; stretches Mg–Ge"}], "optical_modes_by_where_symmetry_allows_them": {"Raman": "2A1g + B1g + 3Eg", "infrared": "2A2u + 2Eu"}}, "structure": {"origin_choice": 2, "cell": {"a": 4.675, "c": 7.899}, "sites": [["Ba", "2c", 0.25, 0.25, 0.3379], ["Mg", "2a", 0.75, 0.25, 0], ["Ge", "2c", 0.25, 0.25, 0.795]], "relaxed_in": "r²SCAN", "starting_structure": "a measured one from the Crystallography Open Database"}, "ground_state": {"method": "r²SCAN", "program": "dft", "energy_above_hull_meV_per_atom": 0, "magnetic_order": "none"}, "notes_on_the_results": {"notes": ["In r²SCAN the crystal has no gap, so any laser would be in resonance.", "A separate calculation of its harmonic spectrum, by frozen waves, found no imaginary mode at its own wavevectors.", "The remaining notes are on the crystal's structure and ground state.", "Learned potentials relaxed some other structures of this formula and put them higher, and DFT didn't calculate them, so one may still be lower."]}, "run_times": {"this_property": ["r²SCAN DFPT Γ-point phonons with their ground state (6 atoms, 512 k-points): 2.0 min on 16 vCPUs (AMD EPYC)."]}}